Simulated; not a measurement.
{"material": "amorphous SiO₂/largely crystalline HfO₂ with an oxide layer of 50% In and 50% Th", "family": "dipole layers between amorphous silica and largely crystalline hafnia", "design": {"dopant": "Th", "codopant": "In", "share": 50}, "added_cations_1e14_per_cm2": {"In": 3.63, "Th": 3.63}, "method": "Learned potentials made this structure. NEP89 quenched the two films, and PET-MAD relaxed them, and then, with every mass set to 25 u, melted the middle of the stack at 5000 K, held it at 3200 K for 4.5 ps, cooled it to 1400 K in 9 ps and then to 100 K, and relaxed it. r²SCAN at 500 eV (PAW, Γ point, dipole correction) then relaxed it for up to 12 steps, towards 0.12 eV/Å. Atoms tagged 0 stayed where the potentials put them, and those tagged 2 moved as one body. The undoped stacks' and crystalline oxides' values were calculated beforehand in the DFT code, with the same PAW files. A threshold shift is the vacuum step of a blank, which is the same stack with a layer of HfO₂, less this stack's.", "check_against_measurements": "This method missed its check: for six elements, differences between mean shifts were 0.32 V off, where 0.25 was allowed and predicting no change gives 0.44. That supports a large change's direction, and not its size. The other quantities are unchecked. No measured shift was compared for In. No measured shift was compared for Th.", "limits": "There is no silicon channel, gate metal or fixed charge, and the layer was put at the interface by hand. The potentials have no explicit long-range electrostatics. PET-MAD's energies favour large dipoles more than r²SCAN's do, so it probably exaggerates differences between layers. The slab's free faces can set its gap. The melt's height is fixed by an assumed volume for each oxide, which the added thickness mostly repeats.", "note": "This is one small glass. Its step scatters from glass to glass by 0.6 to 1.2 V, depending on the layer, so only the mean of many is a prediction. A state's shares are as the DFT code divides it among the atoms, and another division would give other shares.", "zero_of_the_shifts": "The blank only adds HfO₂ to HfO₂, which should shift nothing, yet its vacuum step lies 0.26 ± 0.05 V from that of the stack with no layer, for an unknown cause. So the zero of these shifts is unsure by about that much, and those from the blank were mostly more negative than the measured ones. This layer's mean shift is negative from the blank and positive from the stack with no layer, so the calculation doesn't show which way it moves a threshold.", "threshold_shift_of_all_cells_V": {"mean": -0.2, "standard_error": 0.065, "cells": 126, "mean_from_the_stack_with_no_layer": 0.063}, "r2SCAN": {"vacuum_step_hafnia_less_silica_eV": -0.594, "slab_gap_eV": 3.392, "highest_filled_state_shares": {"O": 0.95, "Si": 0.0, "Hf": 0.05, "Th": 0.0, "In": 0.0}, "lowest_empty_state_shares": {"O": 0.57, "Si": 0.03, "Hf": 0.04, "Th": 0.06, "In": 0.3}, "threshold_shift_V": -0.757, "largest_force_left_eV_per_angstrom": 0.104, "dopants": {"In": {"effective_coordination_number": 4.58, "oxygen_bond_angstrom": 2.111, "share_of_its_oxygens_on_Si": 0.26, "share_of_its_oxygens_on_Hf": 0.74}, "Th": {"effective_coordination_number": 5.47, "oxygen_bond_angstrom": 2.345, "share_of_its_oxygens_on_Si": 0.48, "share_of_its_oxygens_on_Hf": 0.62}}, "Si_O_Si_bridges": 41, "oxygens_on_one_Si": 14, "O_O_bonds": 0}, "structure_from_the_learned_potentials": {"cell_angstrom": [10.5, 10.5, 29.0], "elements": "O O O O Si O O Si O Si O Si O O O O O Si Si O O Si Si Si O Si O O O Si O O O Si Si O O O Si O Si O O Si O Si O O Si O O O O O Si O O O O O O Si O Si Si O O O Si O O Si O O Hf O O O O O Hf O Hf Hf O O O Hf Hf O Hf Hf O O Hf Hf O O O O O O O O O Hf O O Hf Hf O O O O O O O Hf O O O Hf Hf Hf O Hf Hf O O O Hf O O O Hf O O O Hf O Hf O Hf O Th O O Th O O O O In O O Th O O In O In O O In Th O", "tags": "1110101011001110101010100111111101010000011100000000000110011100111100011122121222121121222221111111221212212122121121211121112222122112211121221111111111111111111111", "positions_angstrom": [[4.706, 6.933, 10.104], [7.63, 7.908, 9.757], [9.601, 2.822, 12.03], [5.884, 2.443, 5.413], [9.893, 1.799, 10.756], [0.564, 1.267, 5.328], [2.663, 5.436, 11.517], [8.22, 1.629, 8.213], [9.107, 5.944, 8.813], [1.962, 5.488, 10.072], [4.979, 0.571, 7.178], [3.121, 4.092, 7.596], [6.919, 6.976, 12.138], [3.138, 1.849, 9.675], [9.618, 7.873, 14.594], [8.508, 2.124, 5.173], [8.718, 9.117, 11.708], [9.2, 8.319, 5.79], [1.514, 8.355, 8.929], [8.0, 7.351, 5.184], [5.572, 0.992, 9.711], [5.835, 0.018, 8.431], [8.085, 7.673, 11.32], [1.862, 1.843, 8.69], [3.276, 1.653, 5.544], [4.35, 7.946, 8.918], [8.575, 1.82, 9.798], [1.382, 6.858, 9.504], [0.706, 8.67, 12.467], [0.659, 8.094, 13.996], [5.021, 3.532, 10.686], [0.384, 9.171, 9.818], [7.012, 6.582, 7.461], [9.543, 5.526, 10.28], [3.934, 6.487, 6.083], [3.022, 8.836, 9.285], [9.583, 1.3, 7.41], [5.411, 6.386, 5.388], [4.66, 1.943, 6.363], [0.157, 7.94, 5.141], [6.974, 6.236, 5.86], [10.333, 0.488, 11.633], [3.018, 4.898, 9.004], [8.458, 4.02, 12.416], [1.915, 0.639, 7.598], [9.534, 1.0, 5.806], [1.792, 3.168, 7.728], [2.84, 7.321, 5.223], [8.152, 7.243, 8.421], [7.395, 0.229, 8.025], [2.162, 9.77, 5.338], [4.149, 7.168, 7.524], [7.429, 4.682, 5.542], [3.195, 5.057, 6.308], [1.643, 8.293, 5.72], [7.184, 0.685, 16.803], [5.942, 9.232, 15.032], [9.048, 9.944, 5.539], [7.467, 2.858, 7.455], [9.512, 6.829, 11.25], [6.924, 3.812, 12.814], [5.828, 1.596, 16.468], [4.41, 3.12, 7.452], [1.981, 0.748, 5.953], [4.536, 1.973, 10.515], [0.621, 1.985, 9.732], [5.543, 8.99, 8.684], [5.535, 8.53, 17.9], [7.337, 3.072, 5.847], [9.196, 7.953, 7.393], [1.437, 8.235, 7.317], [10.294, 9.386, 11.339], [2.426, 9.385, 18.068], [7.192, 0.518, 19.76], [2.28, 0.377, 23.431], [0.528, 6.776, 23.855], [1.116, 6.542, 14.192], [2.284, 9.624, 21.847], [6.183, 2.225, 15.041], [5.781, 9.631, 21.844], [9.28, 0.379, 23.429], [5.781, 7.104, 22.044], [8.984, 7.289, 18.672], [5.78, 0.381, 23.428], [2.769, 5.954, 19.335], [3.996, 4.476, 13.575], [5.78, 1.854, 22.038], [4.017, 5.621, 15.344], [7.532, 8.218, 22.327], [7.531, 4.336, 23.8], [5.78, 5.631, 23.432], [0.532, 2.964, 22.329], [4.032, 4.335, 23.804], [5.87, 5.496, 18.675], [9.08, 10.293, 19.696], [7.009, 4.862, 17.193], [3.932, 7.384, 14.44], [2.314, 2.166, 18.488], [8.576, 5.321, 18.812], [9.356, 4.871, 13.488], [0.531, 4.334, 23.8], [9.281, 7.099, 22.034], [0.048, 6.854, 17.145], [7.534, 6.778, 23.854], [7.691, 8.37, 20.042], [7.532, 2.968, 22.326], [2.281, 7.097, 22.041], [9.089, 0.404, 14.993], [4.029, 8.216, 22.331], [9.327, 3.65, 19.587], [7.531, 9.586, 23.802], [0.529, 9.583, 23.798], [5.881, 5.366, 15.702], [2.281, 1.847, 22.04], [8.935, 9.265, 17.916], [4.294, 8.191, 20.208], [4.029, 6.777, 23.859], [1.55, 3.237, 16.857], [9.282, 1.85, 22.04], [4.466, 0.761, 16.534], [0.589, 3.105, 20.351], [2.288, 4.026, 19.745], [4.03, 2.967, 22.329], [4.529, 6.847, 18.732], [4.039, 3.22, 20.219], [2.372, 0.381, 19.381], [2.28, 5.627, 23.433], [5.78, 4.382, 21.846], [4.03, 1.527, 23.855], [4.032, 9.585, 23.804], [8.892, 1.887, 16.539], [7.53, 1.528, 23.853], [9.278, 9.627, 21.844], [8.084, 6.678, 16.634], [5.811, 9.526, 19.691], [9.282, 4.376, 21.843], [0.531, 1.525, 23.858], [9.205, 1.884, 18.5], [9.813, 5.904, 15.519], [0.063, 7.783, 19.775], [9.28, 5.63, 23.427], [4.451, 0.509, 19.628], [0.532, 8.213, 22.326], [2.283, 4.376, 21.848], [3.948, 9.06, 15.923], [0.492, 4.744, 10.432], [1.542, 2.258, 13.608], [1.274, 4.301, 13.167], [8.341, 4.635, 10.898], [1.471, 9.285, 14.811], [3.46, 6.958, 16.996], [8.646, 3.882, 16.336], [0.57, 0.67, 14.394], [7.537, 3.14, 20.237], [0.481, 0.227, 19.883], [7.867, 9.081, 15.779], [6.07, 2.85, 17.562], [3.227, 4.068, 16.351], [5.776, 2.25, 19.609], [4.383, 1.446, 12.047], [1.595, 7.464, 18.361], [0.401, 1.68, 16.26], [0.666, 4.4, 15.38], [5.212, 2.681, 13.387], [5.17, 5.525, 11.673], [0.754, 4.333, 18.267]]}, "structure_after_r2SCAN": {"cell_angstrom": [10.5, 10.5, 29.0], "elements": "O O O O Si O O Si O Si O Si O O O O O Si Si O O Si Si Si O Si O O O Si O O O Si Si O O O Si O Si O O Si O Si O O Si O O O O O Si O O O O O O Si O Si Si O O O Si O O Si O O Hf O O O O O Hf O Hf Hf O O O Hf Hf O Hf Hf O O Hf Hf O O O O O O O O O Hf O O Hf Hf O O O O O O O Hf O O O Hf Hf Hf O Hf Hf O O O Hf O O O Hf O O O Hf O Hf O Hf O Th O O Th O O O O In O O Th O O In O In O O In Th O", "tags": "1110101011001110101010100111111101010000011100000000000110011100111100011122121222121121222221111111221212212122121121211121112222122112211121221111111111111111111111", "positions_angstrom": [[4.712, 6.941, 10.144], [7.661, 7.89, 9.774], [9.692, 2.678, 12.013], [5.884, 2.443, 5.413], [9.904, 1.688, 10.724], [0.564, 1.267, 5.328], [2.735, 5.365, 11.489], [8.22, 1.629, 8.213], [9.114, 5.93, 8.792], [2.045, 5.479, 10.048], [4.979, 0.571, 7.178], [3.121, 4.092, 7.596], [7.051, 6.868, 12.164], [3.123, 1.867, 9.689], [9.986, 7.511, 14.478], [8.508, 2.124, 5.173], [8.778, 9.024, 11.735], [9.2, 8.319, 5.79], [1.565, 8.346, 8.914], [8.0, 7.351, 5.184], [5.587, 1.015, 9.668], [5.835, 0.018, 8.431], [8.154, 7.592, 11.311], [1.862, 1.843, 8.69], [3.276, 1.653, 5.544], [4.382, 7.93, 8.938], [8.573, 1.77, 9.8], [1.474, 6.857, 9.513], [0.819, 8.603, 12.382], [0.967, 7.75, 13.793], [5.013, 3.407, 10.896], [0.377, 9.111, 9.749], [7.012, 6.582, 7.461], [9.628, 5.473, 10.226], [3.934, 6.487, 6.083], [3.057, 8.855, 9.271], [9.583, 1.3, 7.41], [5.411, 6.386, 5.388], [4.66, 1.943, 6.363], [0.157, 7.94, 5.141], [6.974, 6.236, 5.86], [10.365, 0.369, 11.56], [3.095, 4.89, 8.99], [8.602, 3.916, 12.391], [1.915, 0.639, 7.598], [9.534, 1.0, 5.806], [1.792, 3.168, 7.728], [2.84, 7.321, 5.223], [8.152, 7.243, 8.421], [7.395, 0.229, 8.025], [2.162, 9.77, 5.338], [4.149, 7.168, 7.524], [7.429, 4.682, 5.542], [3.195, 5.057, 6.308], [1.643, 8.293, 5.72], [7.515, 0.122, 16.533], [6.24, 8.689, 14.699], [9.048, 9.944, 5.539], [7.467, 2.858, 7.455], [9.602, 6.783, 11.193], [7.087, 3.715, 12.825], [6.193, 1.07, 16.145], [4.41, 3.12, 7.452], [1.981, 0.748, 5.953], [4.524, 1.89, 10.54], [0.62, 1.95, 9.715], [5.571, 8.981, 8.675], [6.15, 7.904, 17.516], [7.337, 3.072, 5.847], [9.196, 7.953, 7.393], [1.437, 8.235, 7.317], [10.324, 9.273, 11.278], [2.979, 8.836, 17.703], [7.752, -0.157, 19.502], [2.85, -0.361, 23.072], [1.097, 6.038, 23.497], [1.428, 6.206, 13.875], [2.853, 8.886, 21.488], [6.499, 1.685, 14.706], [6.35, 8.893, 21.485], [9.849, -0.36, 23.07], [6.35, 6.366, 21.686], [9.528, 6.673, 18.431], [6.35, -0.357, 23.069], [3.317, 5.332, 18.926], [4.015, 3.945, 13.506], [6.35, 1.116, 21.679], [4.36, 5.038, 15.214], [8.101, 7.48, 21.968], [8.1, 3.597, 23.442], [6.349, 4.892, 23.073], [1.101, 2.225, 21.97], [4.601, 3.596, 23.445], [6.404, 4.902, 18.477], [9.691, 9.716, 19.404], [7.494, 4.253, 16.975], [4.438, 6.613, 13.881], [2.77, 1.578, 18.093], [9.091, 4.724, 18.559], [9.566, 4.694, 13.446], [1.1, 3.595, 23.442], [9.85, 6.361, 21.676], [0.583, 6.37, 16.926], [8.103, 6.04, 23.495], [8.206, 7.661, 19.735], [8.101, 2.23, 21.968], [2.85, 6.358, 21.682], [9.449, -0.215, 14.795], [4.599, 7.478, 21.972], [9.898, 3.034, 19.281], [8.1, 8.847, 23.443], [1.098, 8.845, 23.439], [6.224, 4.847, 15.602], [2.85, 1.108, 21.681], [9.427, 8.677, 17.656], [4.869, 7.494, 19.826], [4.598, 6.038, 23.5], [1.928, 2.721, 16.546], [9.851, 1.111, 21.681], [4.832, 0.211, 16.226], [1.174, 2.443, 20.001], [2.862, 3.39, 19.374], [4.599, 2.229, 21.97], [5.075, 6.243, 18.314], [4.553, 2.489, 19.857], [2.949, -0.163, 19.011], [2.849, 4.889, 23.074], [6.349, 3.644, 21.487], [4.599, 0.788, 23.496], [4.601, 8.847, 23.446], [9.329, 1.205, 16.35], [8.099, 0.79, 23.494], [9.847, 8.889, 21.485], [8.566, 6.077, 16.396], [6.397, 8.854, 19.358], [9.851, 3.638, 21.484], [1.1, 0.786, 23.5], [9.767, 1.15, 18.282], [10.285, 5.545, 15.27], [0.623, 7.19, 19.551], [9.85, 4.891, 23.068], [5.017, -0.172, 19.292], [1.101, 7.475, 21.968], [2.852, 3.637, 21.489], [4.284, 8.599, 15.531], [0.586, 4.703, 10.323], [1.766, 1.79, 13.288], [1.564, 3.841, 12.912], [8.498, 4.537, 10.882], [1.933, 8.828, 14.579], [3.881, 6.517, 16.606], [9.065, 3.15, 16.197], [0.86, 0.166, 14.054], [8.095, 2.476, 19.873], [1.109, -0.422, 19.6], [8.132, 8.497, 15.642], [6.454, 2.292, 17.262], [3.668, 3.591, 16.392], [6.339, 1.569, 19.284], [4.414, 1.144, 11.975], [2.143, 6.945, 18.136], [0.824, 1.148, 15.925], [1.15, 4.009, 15.112], [5.484, 2.397, 13.14], [5.128, 5.614, 11.887], [1.14, 3.732, 17.988]]}, "run_times": ["melt and quench of 2 cells with the learned potential PET-MAD, 64 runs (166 atoms): 2,127 to 7,478 s each on 4 vCPUs (AMD EPYC, Intel Xeon).", "r²SCAN relaxation, 128 runs (166 atoms): 109 to 1,569 s each on 16 vCPUs (AMD EPYC, Intel Xeon).", "HSE06 single point, 4 runs (166 atoms): 486 to 1,029 s each on 16 vCPUs (AMD EPYC, Intel Xeon)."]}